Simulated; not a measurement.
{"formula": "Cu2Zn0.5Mn0.5SiSe4", "space_group": "Pmn2_1", "property": "random alloy", "of": {"alloy": "Cu2Zn1-xMnxSiSe4", "x": 0.5}, "method": {"name": "r²SCAN on a special quasirandom cell of 128 atoms, at 0 K and without the entropy of mixing; the gap is HSE06's without spin–orbit coupling, from that cell's highest filled level to its lowest empty one", "program": "The DFT code, and icet 4.0 for the arrangement", "known_error": "We have no test on such alloys, and in our tests on seven alloys with a gap and no moments, whose interaction parameters were between 0 and 0.25 eV, those lay 0.03 eV from measured or fitted values on average, usually above."}, "notes": ["In our tests two codes' mixing energies differed by up to 1.3 meV per atom, which here would be 0.04 eV in the interaction parameter.", "Without a U, r²SCAN's gap in a compound with moments on an open d shell can be several times too narrow, or missing.", "r²SCAN can choose the wrong magnetic order for an end member, or give one to a crystal that really has none.", "The distances are means over each shared site's 4 nearest atoms."], "values": {"band_gap_eV": null, "mixing_energy_meV_per_atom": 0.5, "interaction_parameter_eV_per_shared_site": 0.015, "formation_energy_eV_per_atom": -0.5, "net_spin_moment_μB_per_atom": 0.0, "mean_sizes_of_spin_moments_in_atomic_spheres_μB": {"Mn": 4.26}, "density_g_per_cm3": 5.15, "volume_Å3_per_atom": 21.4, "volume_above_vegards_law_percent": 0.0, "mean_nearest_neighbour_distances_Å": {"Zn–Se": 2.48, "Mn–Se": 2.54}}, "structure": {"cell": {"a": 7.822, "b": 6.762, "c": 6.473}, "sites": [["Cu", "4b", 0.2479, 0.1747, 0], [{"Zn": 0.5, "Mn": 0.5}, "2a", 0, 0.3467, 0.4898], ["Si", "2a", 0, 0.6715, 0.9902], ["Se", "2a", 0, 0.3501, 0.877], ["Se", "2a", 0, 0.6863, 0.346], ["Se", "4b", 0.2371, 0.8379, 0.8694]], "relaxed_in": "r²SCAN", "starting_structure": "one between the relaxed Cu2ZnSiSe4 and Cu2MnSiSe4, both begun in the structure of Cu2ZnSiSe4, which is a calculated one from the Materials Project"}, "ground_state": {"method": "r²SCAN", "program": "dft", "energy_above_hull_meV_per_atom": 4}, "notes_on_the_results": {"notes": ["Its gap in HSE06 has no value. The magnetic cell is over our size limit for HSE06, of about 1370 valence electrons.", "Among measured and predicted phases the hull is of Cu2ZnSiSe4 (I-4), Cu3SiSe4 (I-42m), MnSe (F-43m), SiSe2 (P2_1/c) and Cu4Si (P2_13), and lies 4 meV per atom below the end members in this structure, from which the mixing energy is taken.", "The cell's spins were started in the antiferromagnetic order that was found for Cu2MnSiSe4. No other start was tried, so a lower state may exist, and a real alloy's spins may be disordered. The mixing energy is taken from each end member's own lowest state, which for Cu2ZnSiSe4 has no moments.", "The structure is the supercell's average, in Cu2ZnSiSe4's symmetry, and the atoms lie up to 0.07 Å from its sites. A learned potential took the relaxation's first steps, and DFT finished it.", "The formation energy is relative to fcc Cu, antiferromagnetic δ-Mn (lower in r²SCAN than its usual form), hcp Zn, diamond Si and trigonal Se.", "The MnSe on the hull lies 40 meV per atom below its usual form, which is in space group Fm-3m (COD 1541251).", "The SiSe₂ on the hull lies 9 meV per atom below a measured form, which is in space group Ibam (COD 2107125)."]}, "run_times": {"this_property": ["r²SCAN single point, 3 runs (16 atoms): from 18 s (128 k-points) to 59 s (120 k-points) on 4 vCPUs, summing to 1.7 min.", "r²SCAN relaxation (16 atoms, 54 k-points, 5 steps): 54 s on 4 vCPUs (Intel Xeon 6975P-C).", "r²SCAN single point with band energies (16 atoms, 72 k-points, bands at 92 k-points): 1.9 min on 4 vCPUs (Intel Xeon 6975P-C).", "r²SCAN single point with band energies (16 atoms, 72 k-points, bands at 4 k-points): 8 s on 16 vCPUs (AMD EPYC).", "The learned potential PET-OMat, first guess at the structure, which DFT may not use (16 atoms): 9 s on 4 vCPUs (AMD EPYC).", "r²SCAN single point, 8 runs (spin-polarised): from 39 s (16 atoms, 3×3×3 k-mesh, light settings) to 77 s (32 atoms, 12 k-points, light settings) on 4 vCPUs (Intel Xeon), summing to 7.2 min.", "r²SCAN single point, 8 runs (spin-polarised): from 11 s (32 atoms, 12 k-points, light settings) to 9.2 min (128 atoms, 18 k-points) on 16 vCPUs, summing to 12 min.", "r²SCAN relaxation, 2 runs (spin-polarised): 69 s (16 atoms, 54 k-points, 5 steps) and 13 min (128 atoms, 12 k-points, 4 steps) on 16 vCPUs (Intel Xeon).", "r²SCAN single point with band energies, 5 runs (spin-polarised): from 75 s (32 atoms, 54 k-points, bands at 5 k-points) to 48 min (128 atoms, 18 k-points, bands at 39 k-points) on 16 vCPUs, summing to 85 min.", "The learned potential PET-OMat, relaxations of the shaken end members, with the choice of their supercell (128 atoms): 40 s on 4 vCPUs (AMD EPYC).", "icet and the learned potential PET-OMat, search for a special quasirandom structure, and its relaxation to start DFT from (128 atoms): 31 s on 4 vCPUs (AMD EPYC).", "Together these used 31 vCPU-hours.", "Its runs, timed or not, include those on its pure end members."]}}